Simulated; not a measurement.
{"formula": "C11H8Cl2N2OS", "space_group": "P-1", "property": "relaxed structure and formation energy", "method": {"name": "r²SCAN+rVV10", "program": "dft", "known_error": "On molecular and organic crystals with hydrogen in our tests, none with a Hubbard U, it put 14 formation energies 0.1 eV per atom below their measured enthalpies, and made volumes 5% too small, on average. Its competing phases and elements may have used any of our builds. Put on one zero, their energies agreed within 0.13 meV per atom in nine of ten, but about one magnetic run in fifty ended in another state."}, "notes": ["The hull is built from a list of measured and predicted phases of these elements, in the same method. Most of those were relaxed by a learned potential and then loosely by DFT, which in a few left the potential's cell as it was.", "The formation energy leaves out zero-point energy, which matters with so much hydrogen, and in our tests those of compounds rich in N–H bonds lay 0.06 to 0.19 eV per atom below their measured enthalpies.", "The cohesive energy is relative to free atoms, and not to free molecules.", "An organic compound can lie far above the hull and still keep, since its bonds change only over high barriers.", "The groups are judged by their atoms' distances, and leave out bonds to metals.", "A label such as C1 counts that element's sites, in the structure's order.", "The formation energy is relative to graphite, H₂ molecules, O₂ molecules, N₂ molecules, orthorhombic S₈ and Cl₂ molecules.", "Our list of phases has no other structure of this formula, so none was compared.", "In a crystal of molecules, the gap in r²SCAN+rVV10 was typically 35 to 45% narrower than by G₀W₀ in our tests."], "values": {"formation_energy_eV_per_atom": -0.123, "energy_above_hull_meV_per_atom": 299, "cohesive_energy_eV_per_atom": 4.99, "band_gap_eV": 3.67, "gap_is_direct": true, "least_direct_gap_eV": 3.67, "density_g_per_cm3": 1.67, "volume_Å3_per_atom": 11.45, "magnetic_order": "none", "covalent_groups_of_non_metals_per_formula_unit": {"C11H8Cl2N2OS": 1}, "dimensions_of_bonding": 0, "is_polar": false, "nearest_neighbours_Å": {"H–N": 1.04, "C–H": 1.08, "C–O": 1.22, "C–N": 1.32, "C–C": 1.36, "C–S": 1.72, "C–Cl": 1.73}, "neighbours": {"C1 and C4": "2 C at 1.39 Å (122 to 123° apart) and 1 Cl at 1.73 to 1.74 Å", "C2": "3 C (2 at 1.39 and 1 at 1.49 Å)", "C3": "2 H at 1.10 Å (107° apart) and 2 C at 1.49 and 1.52 Å (C–C–C 113°)", "C5": "1 O at 1.22 Å, 1 N at 1.36 Å and 1 C at 1.52 Å", "C6, C7 and C8": "1 H at 1.08 to 1.09 Å and 2 C at 1.39 Å (C–C–C 118 to 122°)", "C9": "2 N at 1.32 and 1.37 Å (121° apart) and 1 S at 1.73 Å", "C10": "1 H at 1.08 Å, 1 C at 1.36 Å and 1 S at 1.72 Å (C–C–S 110°)", "C11": "1 H at 1.08 Å, 1 C at 1.36 Å and 1 N at 1.37 Å (C–C–N 116°)", "H1": "1 N at 1.04 Å, facing 1 N at 1.82 Å (N–H···N 177°)", "H2, H3, H4, H5, H6, H7 and H8": "1 C at 1.08 to 1.10 Å", "O": "1 C at 1.22 Å", "N1": "1 H at 1.04 Å and 2 C at 1.36 and 1.37 Å (C–N–C 124°)", "N2": "2 C at 1.32 and 1.37 Å (110° apart)", "S": "2 C at 1.72 and 1.73 Å (89° apart)", "Cl1 and Cl2": "1 C at 1.73 to 1.74 Å"}, "lowest_mixture_of_other_formulas": [{"formula": "NH4Cl", "space_group": "P-43m", "share_of_atoms": 0.48, "formation_energy_eV_per_atom": -0.706, "structure_is_from": "the Materials Project"}, {"formula": "C", "share_of_atoms": 0.42}, {"formula": "CO2", "space_group": "Pa-3", "share_of_atoms": 0.06, "formation_energy_eV_per_atom": -1.384, "structure_is_from": "the Materials Project"}, {"formula": "S", "share_of_atoms": 0.04}], "energy_above_that_mixture_meV_per_atom": 299}, "structure": {"cell": {"a": 5.311, "b": 10.26, "c": 10.568, "alpha": 86.21, "beta": 85.92, "gamma": 87.33}, "sites": [["C", "2i", 0.0123, 0.1907, 0.1057], ["C", "2i", 0.0683, 0.0494, 0.761], ["C", "2i", 0.1028, 0.1808, 0.6941], ["C", "2i", 0.1201, 0.0314, 0.2689], ["C", "2i", 0.1219, 0.7243, 0.2828], ["C", "2i", 0.1668, 0.15, 0.2026], ["C", "2i", 0.1861, 0.8828, 0.9236], ["C", "2i", 0.2219, 0.0026, 0.8572], ["C", "2i", 0.2895, 0.5124, 0.3559], ["C", "2i", 0.3454, 0.6344, 0.675], ["C", "2i", 0.4885, 0.3305, 0.4236], ["H", "2i", 0.0397, 0.3991, 0.572], ["H", "2i", 0.1337, 0.1728, 0.5912], ["H", "2i", 0.1692, 0.6833, 0.7048], ["H", "2i", 0.2704, 0.2244, 0.7254], ["H", "2i", 0.3177, 0.2093, 0.2267], ["H", "2i", 0.3035, 0.8476, 0.9994], ["H", "2i", 0.3732, 0.0628, 0.88], ["H", "2i", 0.4892, 0.755, 0.512], ["O", "2i", 0.3011, 0.7449, 0.2059], ["N", "2i", 0.1057, 0.6105, 0.3568], ["N", "2i", 0.2802, 0.4128, 0.4409], ["S", "2i", 0.4493, 0.4908, 0.7518], ["Cl", "2i", 0.0694, 0.3394, 0.0232], ["Cl", "2i", 0.3026, 0.9853, 0.396]], "relaxed_in": "r²SCAN+rVV10", "before_relaxation": {"source": "a measured one from the Crystallography Open Database", "space_group": "P-1", "cell": {"a": 5.326, "b": 10.508, "c": 10.81, "alpha": 83.9, "beta": 86.3, "gamma": 87.28}, "sites": [["C", "2i", 0.0064, 0.1914, 0.1062], ["C", "2i", 0.0675, 0.0465, 0.7589], ["C", "2i", 0.1008, 0.1775, 0.6904], ["C", "2i", 0.1152, 0.0338, 0.2706], ["C", "2i", 0.1212, 0.7305, 0.2874], ["C", "2i", 0.1586, 0.1523, 0.2037], ["C", "2i", 0.1849, 0.8822, 0.9244], ["C", "2i", 0.2187, 0.0012, 0.8568], ["C", "2i", 0.29, 0.5183, 0.3566], ["C", "2i", 0.3543, 0.6267, 0.6801], ["C", "2i", 0.4844, 0.3345, 0.4173], ["H", "2i", 0.0241, 0.3961, 0.5874], ["H", "2i", 0.1255, 0.1694, 0.5999], ["H", "2i", 0.2062, 0.6734, 0.7055], ["H", "2i", 0.2546, 0.2134, 0.7171], ["H", "2i", 0.2876, 0.2045, 0.2242], ["H", "2i", 0.2904, 0.8522, 0.9898], ["H", "2i", 0.3478, 0.0531, 0.8777], ["H", "2i", 0.4894, 0.7441, 0.5322], ["O", "2i", 0.2978, 0.7536, 0.2109], ["N", "2i", 0.1082, 0.6159, 0.3603], ["N", "2i", 0.2798, 0.4166, 0.4386], ["S", "2i", 0.4565, 0.4805, 0.7515], ["Cl", "2i", 0.0589, 0.3394, 0.0222], ["Cl", "2i", 0.299, 0.9874, 0.3969]]}}, "measured": ["Measured at 123 K: a = 5.326 Å, b = 10.508 Å, c = 10.810 Å, α = 83.90°, β = 86.30° and γ = 87.28° (Nayak et al., Acta Crystallographica E, 2013; COD 2237872). The relaxed volume is 4.5% smaller. In the measured cell, the relaxed fractional coordinates put every atom but H within 0.12 Å of its measured place, and every H within 0.24 Å. A measured place of H is often rough, above all where it was found with X-rays, which hardly see H and put it too near the atom that it is bonded to."], "notes_on_the_results": {"notes": ["DFT reaches this structure both by itself and after a learned potential has taken the relaxation's first steps. No distortion of lower symmetry was looked for, except any that an order of spins or orbitals brings, so the crystal may be unstable against one.", "The strongest bonds, judged by their lengths, form separate C₁₁H₈ON₂SCl₂ groups, and the shortest contact between those is H–N at 1.82 Å. Between atoms other than H it is N–N at 2.86 Å.", "No moments survive from a start with parallel spins.", "The band gap is direct, at the zone-boundary point k = (0.5, 0, 0). Here k is in the reciprocal axes of the conventional cell."]}, "run_times": {"relaxation_and_ground_state": ["The learned potential PET-MAD, first guess at the structure, which DFT may not use (50 atoms): 37 s on 4 vCPUs (AMD EPYC).", "r²SCAN+rVV10 single point, 2 runs (50 atoms, spin-polarised): 13 s (20 k-points) and 15 s (16 k-points) on 16 vCPUs (AMD EPYC).", "r²SCAN+rVV10 relaxation, 5 runs (50 atoms): from 11 s (20 k-points, 2 steps) to 59 s (12 k-points, 10 steps) on 16 vCPUs, summing to 2.5 min.", "r²SCAN+rVV10 single point with band energies, 2 runs (50 atoms, 20 k-points): 11 s (bands at 7 k-points) and 23 s (bands at 74 k-points) on 16 vCPUs.", "Together these used 59 vCPU-minutes."]}}